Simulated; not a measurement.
{"material": "TaNi₂ on AlN(0001)", "family": "contacts to nitride semiconductors", "design": {"semiconductor": "AlN", "face": "(0001)", "contact": "TaNi2"}, "name": "TaNi₂ on AlN(0001)", "semiconductor": "AlN", "semiconductor_face": "(0001)", "contact": "TaNi2", "contact_structure": "relaxed from COD 1522278", "contact_space_group": "I4/mmm", "spin": "none, so any magnetic order is left out", "terminating_element": null, "segregated_element": null, "method": "Periodic cells of alternating semiconductor and contact, each with two interfaces and its own orientation of the contact, which takes the strain. The learned potential PET-MAD chose each cell's endings and arrangement. Our DFT code then relaxed all but the semiconductor's middle in r²SCAN (PAW, 480 eV). A barrier joins r²SCAN's Fermi level to the bulk's HSE06 band edges through the electrostatic potential in that middle, with spin–orbit coupling in the valence edge. It is the named face's, and the interface energy is the mean of that face's and the opposite one's. The interface energy is against the bulk semiconductor and the strained contact, whose strain energy is the learned potential's, at the chemical potentials given, which are in the middle of any range that is left free, and against the pure element for any added atoms. That with no reservoir has each cell at the potentials that favour it least, of those that the two crystals allow. A relaxation has settled once its forces are under 0.12 eV/Å and the next step promises under 0.03 eV, or once they are under 0.35 eV/Å and two steps have gained under 0.03 eV.", "check_against_measurements": {"summary": "This method failed its comparison with measurements on such contacts. Against published electron barriers of 13 contacts on GaN and AlN, it was 1.16 eV off (root mean square), though studies of n-type and p-type layers differ by more than that among themselves. Within one study, the difference between two contacts was 1.00 eV off, which is worse than the 0.42 eV of predicting none. AlGaN₂, BN, most compounds and interface energies are unchecked. That comparison came before the search was made to favour stoichiometric faces, and a rerun of most of its cases was still worse than predicting none. The calculated gaps of GaN and AlN are 3.15 and 5.61 eV, against a measured 3.43 (Liu et al., MRS Proceedings) and 6.02 (Physical Review B 82, 075208, 2010). So these values are this method's, and aren't known to be a real contact's.", "properties": {}}, "notes": ["on this polar face the barrier is rough, as the potential's slope in the semiconductor's middle is followed in a straight line to the face", "every interface is clean and at 0 K; the search lets the outer 3 to 4 Å of each crystal mix, which for a reactive metal can take up most or all of the contact, as that may be only 11 Å thick", "the search is short and can miss the lowest arrangement, and the barriers have no image lowering or band bending", "the k-mesh is shifted to leave out the zone's centre, so states at a band's very edge aren't sampled; a negative barrier means that the Fermi level lies in the band, and its size is rough", "VASP supplied the band edges' small steps from the k-mesh to the true extrema, and the spin–orbit shift", "in choosing the cells, any more or less N than a stoichiometric face has was priced at whichever end of the semiconductor's range of chemical potentials favours it least", "the search could add or remove outer atoms, so the element that meets the contact needn't be the one that usually ends this face"], "electron_barrier_eV": 2.79, "hole_barrier_eV": 2.82, "hse06_band_gap_eV": 5.61, "interface_energy_J_per_m2": 2.37, "interface_energy_with_no_reservoir_J_per_m2": 2.39, "values_are": "means over the cells", "cells_without_a_result": 0, "barrier_standard_error_eV": 0.24, "barrier_standard_error_is": "from these cells' scatter", "chemical_potentials_against_the_elements_eV": {"Al": -1.63, "N": -1.63, "Ta": -0.48, "Ni": -0.24}, "cells": [{"contact_face": "(110)", "contact_strains_percent": [4.8, 3.1], "area_angstrom2": 75.2, "formula": "Al81N81Ni56Ta28", "electron_barrier_eV": 2.55, "hole_barrier_eV": 3.06, "interface_energy_J_per_m2": 2.33, "rough_electron_barrier_at_the_opposite_face_eV": 2.44, "k_mesh": [4, 4, 1], "largest_force_eV_per_angstrom": 0.067, "relaxation_settled": true, "thickest_mixed_layer_angstrom": 0.0, "contact_atoms": 84, "contact_atoms_over_3.6_angstrom_from_the_semiconductors": 60, "structure_from_the_learned_potential": {"lattice_angstrom": [[9.318, 0.0, 0.0], [-4.659, 8.069, 0.0], [-3.279, -1.836, 37.711]], "species": ["Ta", "Ni", "Ta", "Ta", "Ni", "Ni", "Ta", "Ni", "Ni", "Ni", "Ni", "Ni", "Ni", "Ni", "Ni", "Ni", "Ni", "Ni", "Ni", "Ta", "Ta", "Ta", "Ni", "Ta", "N", "N", "N", "N", "N", "N", "N", "N", "N", "Al", "Al", "Al", "Al", "Al", "Al", "Al", "Al", "Al", "N", "N", "N", "N", "N", "N", "N", "N", "N", "Al", "Al", "Al", "Al", "Al", "Al", "Al", "Al", "Al", "N", "N", "N", "N", "N", "N", "N", "N", "N", "Al", "Al", "Al", "Al", "Al", "Al", "Al", "Al", "Al", "N", "N", "N", "N", "N", "N", "N", "N", "N", "Al", "Al", "Al", "Al", "Al", "Al", "Al", "Al", "Al", "N", "N", "N", "N", "N", "N", "N", "N", "N", "Al", "Al", "Al", "Al", "Al", "Al", "Al", "Al", "Al", "N", "N", "N", "N", "N", "N", "N", "N", "N", "Al", "Al", "Al", "Al", "Al", "Al", "Al", "Al", "Al", "N", "N", "N", "N", "N", "N", "N", "N", "N", "Al", "Al", "Al", "Al", "Al", "Al", "Al", "Al", "Al", "N", "N", "N", "N", "N", "N", "N", "N", "N", "Al", "Al", "Al", "Al", "Al", "Al", "Al", "Al", "Al", "N", "N", "N", "N", "N", "N", "N", "N", "N", "Al", "Al", "Al", "Al", "Al", "Al", "Al", "Al", "Al", "Ni", "Ni", "Ni", "Ni", "Ni", "Ni", "Ta", "Ta", "Ta", "Ta", "Ni", "Ni", "Ni", "Ni", "Ni", "Ni", "Ni", "Ta", "Ni", "Ta", "Ta", "Ni", "Ta", "Ni", "Ta", "Ta", "Ta", "Ta", "Ni", "Ni", "Ni", "Ni", "Ni", "Ni", "Ni", "Ni", "Ta", "Ta", "Ta", "Ta", "Ni", "Ni", "Ni", "Ni", "Ni", "Ni", "Ni", "Ni", "Ta", "Ta", "Ta", "Ta", "Ni", "Ni", "Ni", "Ni", "Ni", "Ni", "Ni", "Ni"], "cartesian_positions_angstrom": [[-1.663, 4.925, -14.422], [-1.832, 7.722, -14.424], [3.002, 4.978, -14.361], [5.353, 0.932, -14.376], [5.209, 3.615, -14.397], [2.826, 2.316, -14.382], [0.623, 0.982, -14.33], [5.227, 6.319, -14.352], [0.491, 3.609, -14.342], [7.514, 2.209, -14.326], [0.515, 6.339, -14.347], [2.933, 7.652, -14.172], [-1.502, 6.308, -12.491], [3.279, 3.681, -12.341], [-1.457, 3.489, -12.294], [0.984, 7.67, -12.281], [-4.039, 7.687, -12.267], [5.334, 2.323, -12.254], [1.117, 2.424, -12.223], [3.128, 0.841, -12.253], [5.565, 5.004, -12.225], [0.703, 5.03, -12.211], [3.146, 6.16, -12.169], [7.754, 0.938, -11.931], [7.774, 2.605, -10.351], [9.242, 0.045, -10.342], [6.298, 0.046, -10.334], [3.109, 0.056, -10.298], [3.096, 5.368, -10.248], [4.641, 2.685, -10.258], [0.078, 5.35, -10.24], [6.133, 5.343, -10.245], [1.565, 2.684, -10.218], [-1.551, 4.451, -9.779], [0.036, 7.194, -9.762], [-3.134, 7.19, -9.761], [6.171, 1.825, -9.654], [0.043, 1.817, -9.645], [3.109, 7.131, -9.632], [4.597, 4.442, -9.583], [3.105, 1.838, -9.581], [1.606, 4.439, -9.566], [-1.553, 4.472, -7.854], [0.01, 7.181, -7.848], [-3.114, 7.18, -7.848], [6.21, 1.796, -7.778], [-0.001, 1.791, -7.768], [3.107, 7.169, -7.764], [4.643, 4.474, -7.73], [3.108, 1.797, -7.73], [1.566, 4.475, -7.717], [-3.096, 5.383, -7.207], [-0.012, 5.385, -7.204], [-1.552, 8.053, -7.196], [-1.554, 2.698, -7.176], [6.206, -0.0, -7.173], [-4.652, 8.066, -7.17], [4.665, 2.683, -7.128], [1.546, 2.68, -7.127], [3.106, 5.386, -7.12], [0.004, -0.003, -5.283], [-1.554, 2.693, -5.287], [-3.1, 5.382, -5.305], [3.106, -0.008, -5.3], [1.55, 2.685, -5.256], [-0.007, 5.383, -5.303], [6.208, -0.002, -5.285], [4.662, 2.686, -5.258], [3.106, 5.383, -5.252], [3.106, 7.177, -4.669], [6.216, 1.791, -4.67], [4.666, 4.485, -4.672], [-3.103, 7.169, -4.677], [-0.005, 1.791, -4.67], [-1.554, 4.487, -4.679], [-0.003, 7.17, -4.677], [3.106, 1.785, -4.67], [1.546, 4.485, -4.672], [3.106, 7.173, -2.781], [6.212, 1.793, -2.781], [4.659, 4.483, -2.781], [-3.106, 7.173, -2.781], [0.0, 1.793, -2.781], [-1.553, 4.483, -2.781], [0.0, 7.173, -2.781], [3.106, 1.793, -2.781], [1.553, 4.483, -2.781], [0.0, 0.0, -2.193], [-1.553, 2.69, -2.193], [-3.106, 5.38, -2.193], [3.106, 0.0, -2.193], [1.553, 2.69, -2.193], [0.0, 5.38, -2.193], [6.212, 0.0, -2.193], [4.659, 2.69, -2.193], [3.106, 5.38, -2.193], [0.0, 0.0, -0.294], [-1.553, 2.69, -0.294], [-3.106, 5.38, -0.294], [3.106, 0.0, -0.294], [1.553, 2.69, -0.294], [0.0, 5.38, -0.294], [6.212, 0.0, -0.294], [4.659, 2.69, -0.294], [3.106, 5.38, -0.294], [3.106, 7.173, 0.294], [6.212, 1.793, 0.294], [4.659, 4.483, 0.294], [-3.106, 7.173, 0.294], [0.0, 1.793, 0.294], [-1.553, 4.483, 0.294], [0.0, 7.173, 0.294], [3.106, 1.793, 0.294], [1.553, 4.483, 0.294], [3.106, 7.173, 2.193], [6.212, 1.793, 2.193], [4.659, 4.483, 2.193], [-3.106, 7.173, 2.193], [0.0, 1.793, 2.193], [-1.553, 4.483, 2.193], [0.0, 7.173, 2.193], [3.106, 1.793, 2.193], [1.553, 4.483, 2.193], [0.0, 0.0, 2.781], [-1.553, 2.69, 2.781], [-3.106, 5.38, 2.781], [3.106, 0.0, 2.781], [1.553, 2.69, 2.781], [0.0, 5.38, 2.781], [6.212, 0.0, 2.781], [4.659, 2.69, 2.781], [3.106, 5.38, 2.781], [-0.0, 0.014, 4.683], [-1.54, 2.683, 4.682], [-3.107, 5.379, 4.678], [3.107, -0.001, 4.715], [1.541, 2.683, 4.682], [0.0, 5.382, 4.716], [6.21, -0.002, 4.716], [4.658, 2.693, 4.679], [3.107, 5.378, 4.678], [3.128, 7.168, 5.252], [6.218, 1.815, 5.249], [4.659, 4.485, 5.257], [-3.128, 7.168, 5.252], [0.001, 1.794, 5.309], [-1.568, 4.468, 5.251], [-0.001, 7.173, 5.269], [3.098, 1.814, 5.251], [1.568, 4.467, 5.253], [6.228, 1.83, 7.149], [4.66, 4.486, 7.153], [3.145, 7.168, 7.155], [-3.143, 7.168, 7.154], [-1.578, 4.455, 7.152], [3.09, 1.83, 7.153], [1.579, 4.452, 7.157], [-0.001, 7.172, 7.28], [0.001, 1.793, 7.275], [6.299, 0.053, 7.63], [-0.0, 5.277, 7.632], [3.017, 0.053, 7.638], [4.658, 2.703, 7.73], [3.117, 5.376, 7.739], [6.203, 5.377, 7.743], [7.75, 2.7, 7.833], [4.661, 8.053, 7.84], [1.568, 2.697, 7.841], [6.237, 0.016, 9.53], [-0.0, 5.352, 9.534], [3.081, 0.014, 9.54], [4.656, 2.684, 9.61], [3.098, 5.384, 9.632], [-3.096, 5.387, 9.633], [7.732, 2.711, 9.804], [4.659, 8.033, 9.818], [1.587, 2.71, 9.822], [0.001, 7.173, 9.444], [6.134, 1.728, 10.304], [4.661, 4.474, 10.293], [3.007, 7.151, 10.31], [1.525, 4.581, 10.312], [-1.524, 4.575, 10.32], [3.187, 1.723, 10.321], [-3.009, 7.149, 10.337], [-0.007, 1.798, 10.457], [4.63, 1.785, 12.531], [2.345, 5.819, 12.547], [-2.337, 5.836, 12.554], [6.955, 0.459, 12.577], [2.31, 0.445, 12.593], [-0.016, 4.514, 12.59], [2.143, 3.066, 12.658], [6.945, 3.115, 12.681], [4.571, 7.254, 12.723], [-0.122, 7.187, 12.647], [4.728, 4.559, 12.74], [-0.01, 1.753, 12.844], [1.915, 4.482, 14.719], [6.549, 4.494, 14.75], [6.531, 1.781, 14.75], [1.877, 1.778, 14.774], [4.212, 0.448, 14.728], [2.038, 7.155, 14.727], [-0.419, 5.85, 14.742], [-2.622, 7.157, 14.751], [4.367, 3.128, 14.745], [4.194, 5.833, 14.801], [-0.286, 3.191, 14.818], [8.827, 0.447, 14.864], [4.535, 7.167, 16.945], [6.848, 3.128, 16.914], [-0.125, 7.183, 16.909], [2.207, 3.148, 16.911], [0.044, 4.522, 16.926], [2.36, 0.46, 16.898], [4.686, 4.483, 16.911], [7.009, 0.453, 16.892], [0.034, 1.798, 16.942], [-2.291, 5.806, 16.901], [4.679, 1.775, 16.895], [2.357, 5.818, 16.894], [2.024, 7.176, 19.059], [4.359, 3.124, 19.058], [-2.62, 7.171, 19.052], [-0.304, 3.156, 19.068], [-2.803, 4.49, 19.049], [-0.482, 0.475, 19.062], [1.86, 4.506, 19.05], [4.192, 0.453, 19.06], [6.52, 1.776, 19.053], [4.182, 5.807, 19.058], [1.855, 1.782, 19.045], [-0.47, 5.818, 19.067], [-0.128, 7.148, 21.229], [2.19, 3.15, 21.189], [4.535, 7.191, 21.193], [6.864, 3.133, 21.208], [4.697, 4.495, 21.178], [7.026, 0.467, 21.204], [0.021, 4.518, 21.238], [2.376, 0.463, 21.178], [4.705, 1.736, 21.195], [2.351, 5.83, 21.208], [0.035, 1.794, 21.198], [-2.3, 5.807, 21.184]]}, "structure_relaxed_in_r2scan": {"lattice_angstrom": [[9.318, 0.0, 0.0], [-4.659, 8.069, 0.0], [-3.21, -1.86, 37.786]], "species": ["Ta", "Ni", "Ta", "Ta", "Ni", "Ni", "Ta", "Ni", "Ni", "Ni", "Ni", "Ni", "Ni", "Ni", "Ni", "Ni", "Ni", "Ni", "Ni", "Ta", "Ta", "Ta", "Ni", "Ta", "N", "N", "N", "N", "N", "N", "N", "N", "N", "Al", "Al", "Al", "Al", "Al", "Al", "Al", "Al", "Al", "N", "N", "N", "N", "N", "N", "N", "N", "N", "Al", "Al", "Al", "Al", "Al", "Al", "Al", "Al", "Al", "N", "N", "N", "N", "N", "N", "N", "N", "N", "Al", "Al", "Al", "Al", "Al", "Al", "Al", "Al", "Al", "N", "N", "N", "N", "N", "N", "N", "N", "N", "Al", "Al", "Al", "Al", "Al", "Al", "Al", "Al", "Al", "N", "N", "N", "N", "N", "N", "N", "N", "N", "Al", "Al", "Al", "Al", "Al", "Al", "Al", "Al", "Al", "N", "N", "N", "N", "N", "N", "N", "N", "N", "Al", "Al", "Al", "Al", "Al", "Al", "Al", "Al", "Al", "N", "N", "N", "N", "N", "N", "N", "N", "N", "Al", "Al", "Al", "Al", "Al", "Al", "Al", "Al", "Al", "N", "N", "N", "N", "N", "N", "N", "N", "N", "Al", "Al", "Al", "Al", "Al", "Al", "Al", "Al", "Al", "N", "N", "N", "N", "N", "N", "N", "N", "N", "Al", "Al", "Al", "Al", "Al", "Al", "Al", "Al", "Al", "Ni", "Ni", "Ni", "Ni", "Ni", "Ni", "Ta", "Ta", "Ta", "Ta", "Ni", "Ni", "Ni", "Ni", "Ni", "Ni", "Ni", "Ta", "Ni", "Ta", "Ta", "Ni", "Ta", "Ni", "Ta", "Ta", "Ta", "Ta", "Ni", "Ni", "Ni", "Ni", "Ni", "Ni", "Ni", "Ni", "Ta", "Ta", "Ta", "Ta", "Ni", "Ni", "Ni", "Ni", "Ni", "Ni", "Ni", "Ni", "Ta", "Ta", "Ta", "Ta", "Ni", "Ni", "Ni", "Ni", "Ni", "Ni", "Ni", "Ni"], "cartesian_positions_angstrom": [[-1.661, 4.984, -14.427], [-1.811, 7.783, -14.406], [3.007, 5.026, -14.35], [5.367, 0.996, -14.362], [5.276, 3.706, -14.363], [2.9, 2.339, -14.358], [0.64, 1.039, -14.324], [5.24, 6.364, -14.319], [0.538, 3.68, -14.331], [7.571, 2.248, -14.324], [0.545, 6.377, -14.336], [2.934, 7.71, -14.15], [-1.531, 6.386, -12.475], [3.222, 3.737, -12.333], [-1.512, 3.576, -12.337], [0.968, 7.719, -12.287], [-4.075, 7.75, -12.26], [5.283, 2.376, -12.272], [1.09, 2.452, -12.22], [3.112, 0.888, -12.23], [5.551, 5.076, -12.202], [0.666, 5.079, -12.205], [3.133, 6.21, -12.16], [7.734, 1.017, -11.958], [7.77, 2.61, -10.316], [9.256, 0.039, -10.282], [6.281, 0.041, -10.287], [3.106, 0.07, -10.274], [3.104, 5.374, -10.247], [4.638, 2.684, -10.197], [0.075, 5.35, -10.22], [6.133, 5.346, -10.216], [1.564, 2.681, -10.173], [-1.554, 4.449, -9.778], [0.034, 7.202, -9.761], [-3.135, 7.198, -9.757], [6.169, 1.818, -9.649], [0.038, 1.811, -9.641], [3.109, 7.147, -9.642], [4.598, 4.441, -9.578], [3.104, 1.842, -9.557], [1.61, 4.441, -9.577], [-1.551, 4.472, -7.83], [0.005, 7.182, -7.822], [-3.109, 7.18, -7.818], [6.213, 1.795, -7.75], [-0.004, 1.793, -7.743], [3.107, 7.168, -7.748], [4.642, 4.479, -7.709], [3.107, 1.797, -7.694], [1.568, 4.479, -7.708], [-3.094, 5.384, -7.21], [-0.012, 5.387, -7.21], [-1.553, 8.053, -7.19], [-1.554, 2.697, -7.177], [6.207, -0.002, -7.179], [-4.653, 8.066, -7.176], [4.668, 2.685, -7.133], [1.543, 2.684, -7.134], [3.105, 5.39, -7.125], [0.002, -0.003, -5.274], [-1.553, 2.694, -5.274], [-3.1, 5.384, -5.295], [3.106, -0.009, -5.283], [1.55, 2.689, -5.248], [-0.007, 5.383, -5.294], [6.209, -0.001, -5.276], [4.661, 2.688, -5.248], [3.106, 5.382, -5.244], [3.105, 7.177, -4.677], [6.215, 1.792, -4.678], [4.667, 4.486, -4.679], [-3.104, 7.17, -4.684], [-0.004, 1.791, -4.679], [-1.554, 4.487, -4.686], [-0.001, 7.17, -4.684], [3.105, 1.786, -4.679], [1.545, 4.487, -4.68], [3.106, 7.173, -2.781], [6.212, 1.793, -2.781], [4.659, 4.483, -2.781], [-3.106, 7.173, -2.781], [0.0, 1.793, -2.781], [-1.553, 4.483, -2.781], [0.0, 7.173, -2.781], [3.106, 1.793, -2.781], [1.553, 4.483, -2.781], [0.0, 0.0, -2.193], [-1.553, 2.69, -2.193], [-3.106, 5.38, -2.193], [3.106, 0.0, -2.193], [1.553, 2.69, -2.193], [0.0, 5.38, -2.193], [6.212, 0.0, -2.193], [4.659, 2.69, -2.193], [3.106, 5.38, -2.193], [0.0, 0.0, -0.294], [-1.553, 2.69, -0.294], [-3.106, 5.38, -0.294], [3.106, 0.0, -0.294], [1.553, 2.69, -0.294], [0.0, 5.38, -0.294], [6.212, 0.0, -0.294], [4.659, 2.69, -0.294], [3.106, 5.38, -0.294], [3.106, 7.173, 0.294], [6.212, 1.793, 0.294], [4.659, 4.483, 0.294], [-3.106, 7.173, 0.294], [0.0, 1.793, 0.294], [-1.553, 4.483, 0.294], [0.0, 7.173, 0.294], [3.106, 1.793, 0.294], [1.553, 4.483, 0.294], [3.106, 7.173, 2.193], [6.212, 1.793, 2.193], [4.659, 4.483, 2.193], [-3.106, 7.173, 2.193], [0.0, 1.793, 2.193], [-1.553, 4.483, 2.193], [0.0, 7.173, 2.193], [3.106, 1.793, 2.193], [1.553, 4.483, 2.193], [0.0, 0.0, 2.781], [-1.553, 2.69, 2.781], [-3.106, 5.38, 2.781], [3.106, 0.0, 2.781], [1.553, 2.69, 2.781], [0.0, 5.38, 2.781], [6.212, 0.0, 2.781], [4.659, 2.69, 2.781], [3.106, 5.38, 2.781], [-0.0, 0.011, 4.677], [-1.542, 2.683, 4.677], [-3.108, 5.379, 4.673], [3.104, -0.0, 4.69], [1.541, 2.682, 4.677], [-0.0, 5.376, 4.691], [6.212, -0.001, 4.692], [4.658, 2.689, 4.674], [3.106, 5.379, 4.674], [3.122, 7.171, 5.263], [6.219, 1.807, 5.263], [4.658, 4.482, 5.268], [-3.122, 7.171, 5.264], [-0.001, 1.792, 5.318], [-1.564, 4.469, 5.263], [-0.002, 7.171, 5.268], [3.097, 1.806, 5.264], [1.562, 4.468, 5.263], [6.223, 1.816, 7.154], [4.658, 4.482, 7.153], [3.134, 7.169, 7.154], [-3.135, 7.17, 7.155], [-1.57, 4.457, 7.153], [3.091, 1.813, 7.156], [1.566, 4.456, 7.155], [-0.001, 7.171, 7.195], [0.0, 1.793, 7.257], [6.26, 0.026, 7.67], [-0.002, 5.319, 7.671], [3.054, 0.024, 7.679], [4.656, 2.695, 7.755], [3.11, 5.373, 7.757], [6.206, 5.375, 7.759], [7.751, 2.696, 7.849], [4.659, 8.054, 7.849], [1.565, 2.694, 7.853], [6.233, 0.008, 9.551], [-0.004, 5.348, 9.552], [3.081, 0.002, 9.564], [4.652, 2.681, 9.628], [3.098, 5.379, 9.634], [-3.104, 5.381, 9.634], [7.736, 2.706, 9.798], [4.658, 8.032, 9.798], [1.58, 2.702, 9.807], [0.002, 7.166, 9.736], [6.142, 1.733, 10.326], [4.658, 4.476, 10.316], [3.023, 7.144, 10.324], [1.529, 4.568, 10.332], [-1.538, 4.566, 10.338], [3.171, 1.726, 10.34], [-3.031, 7.138, 10.354], [-0.004, 1.785, 10.478], [4.63, 1.805, 12.581], [2.316, 5.872, 12.596], [-2.359, 5.877, 12.611], [6.948, 0.466, 12.625], [2.289, 0.458, 12.65], [-0.023, 4.533, 12.647], [2.18, 3.101, 12.714], [6.956, 3.131, 12.73], [4.576, 7.28, 12.776], [-0.107, 7.215, 12.738], [4.683, 4.558, 12.767], [-0.028, 1.79, 12.867], [1.954, 4.514, 14.757], [6.575, 4.513, 14.789], [6.57, 1.813, 14.788], [1.904, 1.819, 14.821], [4.247, 0.484, 14.789], [2.087, 7.19, 14.797], [-0.395, 5.874, 14.81], [-2.592, 7.193, 14.822], [4.404, 3.164, 14.801], [4.25, 5.882, 14.836], [-0.249, 3.225, 14.872], [8.882, 0.473, 14.902], [4.536, 7.2, 17.009], [6.852, 3.158, 16.975], [-0.117, 7.213, 16.975], [2.211, 3.176, 16.973], [0.029, 4.55, 16.983], [2.347, 0.482, 16.958], [4.672, 4.514, 16.961], [6.99, 0.478, 16.95], [0.005, 1.841, 16.994], [-2.311, 5.847, 16.949], [4.652, 1.819, 16.952], [2.328, 5.859, 16.952], [2.088, 7.207, 19.13], [4.417, 3.16, 19.122], [-2.562, 7.204, 19.12], [-0.244, 3.191, 19.132], [-2.718, 4.514, 19.113], [-0.395, 0.496, 19.128], [1.949, 4.528, 19.114], [4.276, 0.471, 19.114], [6.603, 1.816, 19.115], [4.267, 5.85, 19.119], [1.939, 1.825, 19.108], [-0.387, 5.858, 19.132], [-0.11, 7.176, 21.293], [2.208, 3.18, 21.256], [4.552, 7.218, 21.262], [6.877, 3.164, 21.271], [4.682, 4.519, 21.249], [7.017, 0.492, 21.273], [0.001, 4.533, 21.306], [2.347, 0.483, 21.256], [4.687, 1.776, 21.258], [2.324, 5.869, 21.287], [0.013, 1.837, 21.264], [-2.318, 5.848, 21.259]]}}, {"contact_face": "(101)", "contact_strains_percent": [5.4, -4.4], "area_angstrom2": 66.8, "formula": "Al72N72Ni41Ta20", "electron_barrier_eV": 3.03, "hole_barrier_eV": 2.58, "interface_energy_J_per_m2": 2.41, "rough_electron_barrier_at_the_opposite_face_eV": 2.29, "k_mesh": [4, 4, 1], "largest_force_eV_per_angstrom": 0.027, "relaxation_settled": true, "thickest_mixed_layer_angstrom": 0.0, "contact_atoms": 61, "contact_atoms_over_3.6_angstrom_from_the_semiconductors": 36, "structure_from_the_learned_potential": {"lattice_angstrom": [[6.212, 0.0, 0.0], [0.0, 10.759, 0.0], [-2.424, 3.18, 34.595]], "species": ["Ni", "Ni", "Ni", "Ni", "Ni", "Ni", "Ni", "Ni", "Ni", "Ni", "Ta", "Ta", "Ta", "Ta", "Ta", "Ni", "Ni", "Ni", "N", "N", "N", "N", "N", "N", "N", "N", "Al", "Al", "Al", "Al", "Al", "Al", "Al", "Al", "N", "N", "N", "N", "N", "N", "N", "N", "Al", "Al", "Al", "Al", "Al", "Al", "Al", "Al", "N", "N", "N", "N", "N", "N", "N", "N", "Al", "Al", "Al", "Al", "Al", "Al", "Al", "Al", "N", "N", "N", "N", "N", "N", "N", "N", "Al", "Al", "Al", "Al", "Al", "Al", "Al", "Al", "N", "N", "N", "N", "N", "N", "N", "N", "Al", "Al", "Al", "Al", "Al", "Al", "Al", "Al", "N", "N", "N", "N", "N", "N", "N", "N", "Al", "Al", "Al", "Al", "Al", "Al", "Al", "Al", "N", "N", "N", "N", "N", "N", "N", "N", "Al", "Al", "Al", "Al", "Al", "Al", "Al", "Al", "N", "N", "N", "N", "N", "N", "N", "N", "Al", "Al", "Al", "Al", "Al", "Al", "Al", "Al", "N", "N", "N", "N", "N", "N", "N", "N", "Al", "Al", "Al", "Al", "Al", "Al", "Al", "Al", "Ni", "Ni", "Ni", "Ni", "Ni", "Ni", "Ni", "Ni", "Ta", "Ta", "Ta", "Ta", "Ta", "Ni", "Ni", "Ni", "Ni", "Ni", "Ni", "Ni", "Ni", "Ni", "Ni", "Ta", "Ta", "Ta", "Ta", "Ta", "Ni", "Ni", "Ni", "Ni", "Ni", "Ni", "Ni", "Ni", "Ni", "Ni", "Ta", "Ta", "Ta", "Ta", "Ta"], "cartesian_positions_angstrom": [[0.306, 0.312, -14.315], [3.85, 2.595, -14.376], [2.724, 8.925, -14.263], [5.164, 6.78, -14.318], [1.55, 4.539, -14.166], [0.371, 8.7, -13.595], [4.221, 0.11, -13.604], [5.38, 4.377, -13.507], [2.916, 6.525, -13.398], [1.731, 2.09, -13.263], [5.269, 2.041, -12.425], [0.507, 6.119, -12.406], [4.444, 8.377, -12.389], [2.247, 10.617, -12.325], [3.202, 4.414, -12.306], [6.043, 10.513, -11.98], [1.948, 8.2, -11.95], [0.854, 3.682, -11.802], [4.664, 2.65, -10.445], [0.096, 5.432, -10.37], [2.97, 0.012, -10.333], [3.204, 5.28, -10.326], [4.658, 8.072, -10.329], [1.504, 2.761, -10.18], [1.57, 8.038, -10.112], [6.152, -0.001, -10.109], [3.057, 1.816, -9.746], [4.771, 4.457, -9.721], [3.135, 7.109, -9.715], [4.569, 9.888, -9.676], [6.205, 7.205, -9.632], [0.01, 1.788, -9.616], [1.483, 9.833, -9.586], [1.623, 4.526, -9.596], [4.703, 4.468, -7.834], [3.109, 1.801, -7.835], [3.13, 7.142, -7.806], [4.611, 9.856, -7.787], [6.196, 7.168, -7.768], [6.2, 1.801, -7.754], [1.576, 4.511, -7.744], [1.536, 9.86, -7.726], [1.568, 8.049, -7.176], [4.651, 2.688, -7.169], [1.558, 2.695, -7.175], [3.148, 5.375, -7.165], [4.644, 8.07, -7.162], [6.179, 10.752, -7.164], [3.085, 0.014, -7.16], [0.011, 5.382, -7.149], [-0.013, -0.002, -5.278], [3.1, 0.008, -5.277], [1.555, 2.689, -5.287], [6.213, 5.377, -5.273], [4.652, 2.693, -5.286], [3.123, 5.375, -5.283], [1.558, 8.058, -5.285], [4.657, 8.071, -5.278], [4.65, 9.865, -4.669], [1.546, 9.859, -4.68], [6.21, 1.792, -4.677], [4.665, 4.48, -4.663], [3.103, 1.795, -4.667], [1.561, 4.482, -4.675], [6.212, 7.174, -4.671], [3.108, 7.169, -4.669], [4.659, 9.863, -2.781], [1.553, 9.863, -2.781], [6.212, 1.793, -2.781], [4.659, 4.483, -2.781], [3.106, 1.793, -2.781], [1.553, 4.483, -2.781], [6.212, 7.173, -2.781], [3.106, 7.173, -2.781], [0.0, 0.0, -2.193], [3.106, 0.0, -2.193], [1.553, 2.69, -2.193], [6.212, 5.38, -2.193], [4.659, 2.69, -2.193], [3.106, 5.38, -2.193], [1.553, 8.069, -2.193], [4.659, 8.069, -2.193], [0.0, 0.0, -0.294], [3.106, 0.0, -0.294], [1.553, 2.69, -0.294], [6.212, 5.38, -0.294], [4.659, 2.69, -0.294], [3.106, 5.38, -0.294], [1.553, 8.069, -0.294], [4.659, 8.069, -0.294], [4.659, 9.863, 0.294], [1.553, 9.863, 0.294], [6.212, 1.793, 0.294], [4.659, 4.483, 0.294], [3.106, 1.793, 0.294], [1.553, 4.483, 0.294], [6.212, 7.173, 0.294], [3.106, 7.173, 0.294], [4.659, 9.863, 2.193], [1.553, 9.863, 2.193], [6.212, 1.793, 2.193], [4.659, 4.483, 2.193], [3.106, 1.793, 2.193], [1.553, 4.483, 2.193], [6.212, 7.173, 2.193], [3.106, 7.173, 2.193], [0.0, 0.0, 2.781], [3.106, 0.0, 2.781], [1.553, 2.69, 2.781], [6.212, 5.38, 2.781], [4.659, 2.69, 2.781], [3.106, 5.38, 2.781], [1.553, 8.069, 2.781], [4.659, 8.069, 2.781], [0.003, 0.006, 4.682], [3.11, 0.006, 4.687], [1.552, 2.691, 4.688], [6.208, 5.376, 4.688], [4.66, 2.692, 4.69], [3.104, 5.372, 4.693], [1.552, 8.068, 4.684], [4.66, 8.071, 4.691], [4.665, 9.872, 5.26], [1.555, 9.867, 5.251], [6.212, 1.799, 5.273], [4.659, 4.479, 5.279], [3.105, 1.802, 5.273], [1.545, 4.478, 5.274], [6.213, 7.165, 5.259], [3.104, 7.167, 5.254], [1.56, 9.867, 7.152], [0.002, 1.803, 7.184], [3.105, 7.161, 7.162], [3.104, 1.808, 7.186], [6.214, 7.16, 7.173], [4.675, 9.876, 7.172], [1.533, 4.482, 7.192], [4.659, 4.479, 7.205], [1.556, 8.077, 7.706], [0.027, 0.017, 7.747], [3.106, 0.008, 7.723], [4.658, 8.07, 7.693], [3.089, 5.366, 7.742], [1.548, 2.693, 7.787], [4.663, 2.68, 7.784], [6.205, 5.379, 7.776], [1.565, 8.079, 9.615], [3.105, -0.008, 9.632], [0.057, 0.027, 9.671], [3.061, 5.348, 9.661], [4.652, 8.069, 9.595], [1.553, 2.696, 9.71], [4.658, 2.668, 9.719], [6.188, 5.395, 9.754], [4.692, 9.874, 10.143], [3.106, 7.152, 10.192], [1.589, 9.847, 10.316], [4.598, 4.453, 10.288], [3.099, 1.759, 10.297], [-0.008, 7.273, 10.236], [1.546, 4.456, 10.381], [0.02, 1.802, 10.419], [3.837, 8.591, 12.131], [6.037, 5.567, 11.857], [4.171, 0.314, 12.245], [-0.068, 9.615, 12.326], [1.58, 7.582, 12.244], [3.668, 5.991, 12.441], [0.18, 3.294, 12.682], [2.13, 1.545, 12.606], [3.897, 3.282, 13.294], [2.324, 9.854, 13.506], [5.484, 7.516, 13.487], [1.569, 5.325, 13.524], [-0.082, 1.027, 13.604], [5.383, 5.146, 14.282], [2.945, 7.379, 14.347], [1.646, 2.866, 14.623], [3.786, 1.052, 14.54], [0.302, 9.376, 14.841], [1.728, 0.497, 15.687], [4.16, 9.358, 15.25], [3.163, 4.799, 15.386], [5.408, 2.855, 15.318], [0.682, 6.925, 15.516], [4.49, 6.786, 16.314], [0.762, 4.602, 16.382], [5.586, 0.391, 16.427], [2.087, 8.822, 16.456], [3.222, 2.48, 16.475], [-0.359, 8.725, 17.222], [2.29, 6.368, 17.45], [0.845, 2.277, 17.303], [3.432, 10.69, 17.506], [4.663, 4.353, 17.408], [1.079, 10.572, 18.248], [3.723, 8.23, 18.457], [2.379, 4.035, 18.419], [4.867, 1.866, 18.433], [-0.123, 6.313, 18.204], [3.881, 5.877, 19.352], [0.075, 3.829, 19.27], [5.078, 10.189, 19.319], [1.312, 8.128, 19.23], [2.528, 1.617, 19.237]]}, "structure_relaxed_in_r2scan": {"lattice_angstrom": [[6.212, 0.0, 0.0], [0.0, 10.759, 0.0], [-2.445, 3.297, 34.657]], "species": ["Ni", "Ni", "Ni", "Ni", "Ni", "Ni", "Ni", "Ni", "Ni", "Ni", "Ta", "Ta", "Ta", "Ta", "Ta", "Ni", "Ni", "Ni", "N", "N", "N", "N", "N", "N", "N", "N", "Al", "Al", "Al", "Al", "Al", "Al", "Al", "Al", "N", "N", "N", "N", "N", "N", "N", "N", "Al", "Al", "Al", "Al", "Al", "Al", "Al", "Al", "N", "N", "N", "N", "N", "N", "N", "N", "Al", "Al", "Al", "Al", "Al", "Al", "Al", "Al", "N", "N", "N", "N", "N", "N", "N", "N", "Al", "Al", "Al", "Al", "Al", "Al", "Al", "Al", "N", "N", "N", "N", "N", "N", "N", "N", "Al", "Al", "Al", "Al", "Al", "Al", "Al", "Al", "N", "N", "N", "N", "N", "N", "N", "N", "Al", "Al", "Al", "Al", "Al", "Al", "Al", "Al", "N", "N", "N", "N", "N", "N", "N", "N", "Al", "Al", "Al", "Al", "Al", "Al", "Al", "Al", "N", "N", "N", "N", "N", "N", "N", "N", "Al", "Al", "Al", "Al", "Al", "Al", "Al", "Al", "N", "N", "N", "N", "N", "N", "N", "N", "Al", "Al", "Al", "Al", "Al", "Al", "Al", "Al", "Ni", "Ni", "Ni", "Ni", "Ni", "Ni", "Ni", "Ni", "Ta", "Ta", "Ta", "Ta", "Ta", "Ni", "Ni", "Ni", "Ni", "Ni", "Ni", "Ni", "Ni", "Ni", "Ni", "Ta", "Ta", "Ta", "Ta", "Ta", "Ni", "Ni", "Ni", "Ni", "Ni", "Ni", "Ni", "Ni", "Ni", "Ni", "Ta", "Ta", "Ta", "Ta", "Ta"], "cartesian_positions_angstrom": [[0.342, 0.192, -14.298], [3.93, 2.475, -14.422], [2.702, 8.896, -14.307], [5.191, 6.596, -14.209], [1.584, 4.437, -14.216], [0.363, 8.561, -13.552], [4.232, 0.044, -13.598], [5.442, 4.21, -13.511], [2.863, 6.528, -13.455], [1.877, 1.925, -13.37], [5.248, 1.978, -12.394], [0.529, 5.932, -12.368], [4.429, 8.336, -12.372], [2.297, 10.54, -12.274], [3.283, 4.518, -12.295], [6.057, 10.432, -11.96], [1.946, 8.135, -11.921], [1.037, 3.468, -11.935], [4.672, 2.627, -10.412], [0.077, 5.471, -10.314], [2.955, 0.017, -10.288], [3.222, 5.279, -10.309], [4.65, 8.082, -10.305], [1.5, 2.754, -10.178], [1.591, 8.058, -10.063], [6.144, -0.005, -10.081], [3.059, 1.82, -9.741], [4.79, 4.447, -9.714], [3.141, 7.11, -9.706], [4.556, 9.89, -9.683], [6.21, 7.231, -9.638], [0.012, 1.78, -9.614], [1.474, 9.841, -9.566], [1.607, 4.526, -9.649], [4.705, 4.465, -7.811], [3.108, 1.804, -7.81], [3.134, 7.14, -7.78], [4.607, 9.859, -7.768], [6.196, 7.18, -7.749], [6.203, 1.802, -7.734], [1.575, 4.512, -7.758], [1.532, 9.866, -7.694], [1.57, 8.052, -7.183], [4.653, 2.689, -7.169], [1.558, 2.703, -7.187], [3.146, 5.371, -7.177], [4.645, 8.073, -7.162], [6.174, 10.755, -7.166], [3.083, 0.017, -7.159], [0.016, 5.389, -7.166], [-0.016, 0.002, -5.268], [3.1, 0.013, -5.265], [1.555, 2.694, -5.283], [6.215, 5.38, -5.272], [4.652, 2.695, -5.275], [3.122, 5.374, -5.278], [1.56, 8.06, -5.277], [4.657, 8.074, -5.266], [4.649, 9.866, -4.674], [1.546, 9.86, -4.688], [6.21, 1.794, -4.684], [4.666, 4.482, -4.672], [3.102, 1.799, -4.673], [1.561, 4.484, -4.683], [6.214, 7.176, -4.68], [3.109, 7.169, -4.678], [4.659, 9.863, -2.781], [1.553, 9.863, -2.781], [6.212, 1.793, -2.781], [4.659, 4.483, -2.781], [3.106, 1.793, -2.781], [1.553, 4.483, -2.781], [6.212, 7.173, -2.781], [3.106, 7.173, -2.781], [0.0, 0.0, -2.193], [3.106, 0.0, -2.193], [1.553, 2.69, -2.193], [6.212, 5.38, -2.193], [4.659, 2.69, -2.193], [3.106, 5.38, -2.193], [1.553, 8.069, -2.193], [4.659, 8.069, -2.193], [0.0, 0.0, -0.294], [3.106, 0.0, -0.294], [1.553, 2.69, -0.294], [6.212, 5.38, -0.294], [4.659, 2.69, -0.294], [3.106, 5.38, -0.294], [1.553, 8.069, -0.294], [4.659, 8.069, -0.294], [4.659, 9.863, 0.294], [1.553, 9.863, 0.294], [6.212, 1.793, 0.294], [4.659, 4.483, 0.294], [3.106, 1.793, 0.294], [1.553, 4.483, 0.294], [6.212, 7.173, 0.294], [3.106, 7.173, 0.294], [4.659, 9.863, 2.193], [1.553, 9.863, 2.193], [6.212, 1.793, 2.193], [4.659, 4.483, 2.193], [3.106, 1.793, 2.193], [1.553, 4.483, 2.193], [6.212, 7.173, 2.193], [3.106, 7.173, 2.193], [0.0, 0.0, 2.781], [3.106, 0.0, 2.781], [1.553, 2.69, 2.781], [6.212, 5.38, 2.781], [4.659, 2.69, 2.781], [3.106, 5.38, 2.781], [1.553, 8.069, 2.781], [4.659, 8.069, 2.781], [0.002, 0.007, 4.674], [3.111, 0.007, 4.677], [1.552, 2.693, 4.679], [6.207, 5.377, 4.678], [4.659, 2.693, 4.681], [3.103, 5.373, 4.682], [1.552, 8.069, 4.675], [4.66, 8.072, 4.68], [4.665, 9.871, 5.269], [1.555, 9.868, 5.257], [6.212, 1.799, 5.281], [4.659, 4.48, 5.286], [3.104, 1.802, 5.28], [1.544, 4.48, 5.283], [6.212, 7.166, 5.268], [3.106, 7.167, 5.26], [1.562, 9.868, 7.143], [0.001, 1.802, 7.18], [3.106, 7.161, 7.151], [3.101, 1.806, 7.179], [6.214, 7.162, 7.167], [4.675, 9.874, 7.169], [1.53, 4.48, 7.187], [4.656, 4.479, 7.195], [1.561, 8.078, 7.722], [0.03, 0.015, 7.769], [3.107, 0.008, 7.746], [4.655, 8.069, 7.72], [3.088, 5.368, 7.761], [1.546, 2.692, 7.81], [4.659, 2.682, 7.8], [6.201, 5.38, 7.801], [1.579, 8.086, 9.601], [3.117, 0.0, 9.635], [0.066, 0.027, 9.67], [3.062, 5.35, 9.655], [4.655, 8.067, 9.608], [1.551, 2.696, 9.716], [4.652, 2.674, 9.711], [6.178, 5.397, 9.74], [4.704, 9.878, 10.175], [3.101, 7.139, 10.238], [1.608, 9.846, 10.339], [4.593, 4.456, 10.303], [3.1, 1.767, 10.334], [0.017, 7.28, 10.252], [1.546, 4.463, 10.394], [0.006, 1.804, 10.43], [3.846, 8.548, 12.13], [6.038, 5.605, 11.909], [4.214, 0.309, 12.276], [-0.027, 9.57, 12.358], [1.572, 7.52, 12.315], [3.7, 5.906, 12.59], [0.133, 3.268, 12.657], [2.177, 1.507, 12.658], [3.924, 3.234, 13.374], [2.391, 9.835, 13.557], [5.478, 7.515, 13.562], [1.538, 5.295, 13.565], [-0.049, 0.982, 13.64], [5.381, 5.117, 14.414], [2.92, 7.381, 14.424], [1.64, 2.865, 14.62], [3.837, 0.989, 14.608], [0.327, 9.347, 14.867], [1.724, 0.505, 15.706], [4.163, 9.329, 15.375], [3.114, 4.815, 15.432], [5.45, 2.78, 15.408], [0.669, 6.922, 15.571], [4.47, 6.774, 16.372], [0.77, 4.571, 16.446], [5.622, 0.351, 16.486], [2.073, 8.833, 16.518], [3.21, 2.467, 16.5], [-0.362, 8.684, 17.31], [2.272, 6.363, 17.516], [0.881, 2.205, 17.423], [3.404, 10.727, 17.517], [4.659, 4.36, 17.404], [1.074, 10.532, 18.376], [3.694, 8.249, 18.521], [2.41, 4.006, 18.455], [4.828, 1.9, 18.428], [-0.125, 6.294, 18.269], [3.896, 5.859, 19.39], [0.073, 3.806, 19.295], [5.02, 10.215, 19.363], [1.31, 8.115, 19.302], [2.525, 1.592, 19.334]]}}], "run_times": ["structure search with the learned potential PET-MAD, 3 runs (189 to 246 atoms): 935 to 1,236 s each on 16 vCPUs (AMD EPYC, Intel Xeon).", "r²SCAN relaxation in our DFT code, 2 runs (205 to 246 atoms): 389 to 556 s each on 16 vCPUs (AMD EPYC, Intel Xeon).", "r²SCAN single point in our DFT code (246 atoms): 974 s on 60 vCPUs (AMD EPYC).", "r²SCAN single point in our DFT code (205 atoms): 187 s on 16 vCPUs (AMD EPYC)."]}